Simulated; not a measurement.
{"material": "amorphous SiO₂/largely crystalline HfO₂ with an oxide layer of 75% Al and 25% Sn", "family": "dipole layers between amorphous silica and largely crystalline hafnia", "design": {"dopant": "Sn", "codopant": "Al", "share": 75}, "added_cations_1e14_per_cm2": {"Al": 5.44, "Sn": 1.81}, "method": "Learned potentials made this structure. NEP89 quenched the two films, and PET-MAD relaxed them, and then, with every mass set to 25 u, melted the middle of the stack at 5000 K, held it at 3200 K for 4.5 ps, cooled it to 1400 K in 9 ps and then to 100 K, and relaxed it. r²SCAN at 500 eV (PAW, Γ point, dipole correction) then relaxed it for up to 12 steps, towards 0.12 eV/Å. Atoms tagged 0 stayed where the potentials put them, and those tagged 2 moved as one body. The undoped stacks' and crystalline oxides' values were calculated beforehand in the DFT code, with the same PAW files. A threshold shift is the vacuum step of a blank, which is the same stack with a layer of HfO₂, less this stack's.", "check_against_measurements": "This method missed its check: for six elements, differences between mean shifts were 0.32 V off, where 0.25 was allowed and predicting no change gives 0.44. That supports a large change's direction, and not its size. The other quantities are unchecked. Measured with Al alone, in other stacks: +40 mV for each 10¹⁴/cm² (Suarez-Segovia et al., IEEE Electron Device Letters), and +0.12 V for 0.56 nm of its oxide (Zheng et al., IEEE Transactions on Electron Devices, 2022). No measured shift was compared for Sn.", "limits": "There is no silicon channel, gate metal or fixed charge, and the layer was put at the interface by hand. The potentials have no explicit long-range electrostatics. PET-MAD's energies favour large dipoles more than r²SCAN's do, so it probably exaggerates differences between layers. The slab's free faces can set its gap. The melt's height is fixed by an assumed volume for each oxide, which the added thickness mostly repeats.", "note": "This is one small glass. Its step scatters from glass to glass by 0.6 to 1.2 V, depending on the layer, so only the mean of many is a prediction. A state's shares are as the DFT code divides it among the atoms, and another division would give other shares.", "zero_of_the_shifts": "The blank only adds HfO₂ to HfO₂, which should shift nothing, yet its vacuum step lies 0.26 ± 0.05 V from that of the stack with no layer, for an unknown cause. So the zero of these shifts is unsure by about that much, and those from the blank were mostly more negative than the measured ones. This layer's mean shift is negative from the blank and positive from the stack with no layer, so the calculation doesn't show which way it moves a threshold.", "threshold_shift_of_all_cells_V": {"mean": -0.05, "standard_error": 0.076, "cells": 117, "mean_from_the_stack_with_no_layer": 0.253}, "r2SCAN": {"vacuum_step_hafnia_less_silica_eV": -1.133, "slab_gap_eV": 2.966, "highest_filled_state_shares": {"Si": 0.07, "O": 0.93, "Hf": 0.0, "Al": 0.0, "Sn": 0.0}, "lowest_empty_state_shares": {"Si": 0.04, "O": 0.54, "Hf": 0.09, "Al": 0.02, "Sn": 0.32}, "threshold_shift_V": -0.733, "largest_force_left_eV_per_angstrom": 0.351, "dopants": {"Al": {"effective_coordination_number": 4.22, "oxygen_bond_angstrom": 1.802, "share_of_its_oxygens_on_Si": 0.6, "share_of_its_oxygens_on_Hf": 0.35}, "Sn": {"effective_coordination_number": 3.31, "oxygen_bond_angstrom": 2.028, "share_of_its_oxygens_on_Si": 0.57, "share_of_its_oxygens_on_Hf": 0.57}}, "Si_O_Si_bridges": 39, "oxygens_on_one_Si": 17, "O_O_bonds": 1}, "structure_from_the_learned_potentials": {"cell_angstrom": [10.5, 10.5, 29.0], "elements": "Si O O O O Si O Si O O O O O O O O Si O O O O Si Si O Si Si Si Si O O O O O O O O O Si O O O Si Si O O O Si O Si Si Si Si O O Si O O O O O O O Si Si O O Si Si O Si O O O O O O O Hf O O O O O O Hf Hf Hf Hf Hf Hf Hf O O Hf Hf Hf Hf Hf Hf Hf Hf Hf Hf O O O O O Hf O O O Hf O O Hf O O O O O O O O O O O O O Hf O O Hf O O O O O Hf O O O O O O O O O O O O Al Sn Al O O Sn O O Al O O Al Al Al", "tags": "000001100110010111111111100010001000000110111110011101001001010011111110221112121112121112222121111112212212211121221112221222122211222211122112111111111111111111111", "positions_angstrom": [[9.438, 1.567, 7.51], [3.667, 6.087, 7.67], [10.252, 8.343, 5.89], [7.912, 2.169, 7.663], [0.241, 3.894, 8.791], [0.71, 8.054, 11.91], [8.822, 9.315, 13.17], [0.986, 3.529, 7.418], [6.335, 0.138, 7.424], [5.385, 7.096, 12.299], [3.908, 1.427, 10.292], [3.45, 8.221, 9.193], [4.907, 9.695, 5.533], [1.383, 2.121, 10.725], [9.073, 8.654, 8.389], [2.669, 0.562, 12.358], [1.184, 5.407, 12.658], [6.024, 10.289, 11.019], [0.305, 4.896, 11.324], [5.144, 4.521, 13.402], [0.79, 9.454, 12.926], [6.842, 6.712, 11.656], [9.874, 10.431, 12.854], [1.723, 6.015, 9.564], [0.299, 5.302, 9.688], [6.342, 1.71, 7.78], [2.511, 9.424, 8.603], [1.383, 8.343, 6.093], [0.499, 6.862, 12.966], [2.467, 2.821, 7.54], [5.47, 8.047, 7.473], [5.261, 2.635, 6.964], [9.411, 3.051, 15.693], [9.355, 0.16, 6.729], [1.267, 4.969, 6.744], [10.402, 2.577, 6.654], [9.43, 6.233, 9.13], [3.481, 10.419, 5.944], [10.253, 1.352, 8.904], [1.638, 10.247, 9.682], [4.71, 6.406, 9.868], [2.72, 5.62, 6.423], [4.721, 3.056, 13.04], [6.953, 5.157, 11.202], [6.177, 1.989, 9.386], [2.082, 0.138, 14.885], [2.807, 1.821, 11.395], [7.583, 8.795, 6.144], [6.082, 9.27, 6.609], [5.483, 1.183, 10.666], [2.373, 9.979, 13.48], [8.947, 7.68, 9.704], [2.229, 6.995, 5.659], [9.988, 0.435, 11.32], [9.071, 9.065, 6.8], [2.196, 9.582, 5.374], [2.816, 5.777, 12.289], [1.453, 8.596, 7.699], [3.56, 4.339, 5.756], [7.473, 7.579, 10.375], [3.37, 10.364, 7.585], [10.011, 8.188, 10.838], [4.518, 7.212, 8.482], [3.714, 2.834, 6.443], [8.76, 7.645, 15.332], [1.078, 4.495, 13.968], [8.015, 8.143, 13.987], [8.779, 1.611, 15.089], [8.809, 0.79, 16.468], [0.551, 0.856, 10.167], [5.78, 2.381, 11.909], [3.457, 1.497, 5.514], [0.225, 9.792, 21.599], [3.73, 2.019, 21.807], [0.302, 3.328, 17.926], [5.272, 0.352, 19.312], [3.801, 2.913, 18.232], [7.228, 0.546, 23.188], [5.582, 3.399, 20.031], [7.224, 9.792, 21.601], [7.108, 6.066, 17.404], [1.81, 5.798, 19.583], [1.916, 3.264, 19.971], [5.476, 6.953, 23.619], [7.196, 4.913, 19.233], [3.728, 0.545, 23.187], [9.029, 2.148, 17.936], [7.093, 9.624, 19.442], [1.922, 7.213, 17.801], [1.976, 8.384, 22.084], [8.977, 3.137, 22.103], [8.975, 4.511, 23.573], [1.978, 1.696, 23.623], [8.806, 7.283, 17.284], [5.477, 8.383, 22.083], [0.314, 9.647, 19.491], [1.93, 1.825, 18.444], [5.829, 2.069, 18.555], [5.049, 6.21, 16.932], [3.551, 4.655, 19.381], [3.711, 9.556, 19.358], [7.226, 5.803, 23.198], [3.726, 5.803, 23.198], [2.105, 0.466, 19.886], [8.976, 6.952, 23.619], [5.475, 9.757, 23.55], [4.576, 2.139, 14.373], [1.974, 4.511, 23.572], [5.478, 3.135, 22.104], [5.488, 8.514, 20.044], [5.326, 1.725, 16.661], [2.951, 0.17, 17.632], [0.226, 5.802, 23.197], [3.165, 5.569, 17.537], [3.725, 4.543, 21.618], [0.227, 0.546, 23.187], [0.044, 8.229, 18.036], [7.342, 3.4, 17.942], [8.972, 8.952, 20.055], [0.226, 4.544, 21.617], [5.476, 4.511, 23.572], [7.227, 4.545, 21.617], [1.959, 8.431, 19.828], [0.227, 2.021, 21.808], [8.979, 9.756, 23.552], [1.975, 6.952, 23.617], [3.425, 8.794, 13.453], [3.727, 7.267, 21.802], [0.226, 7.266, 21.8], [8.977, 8.382, 22.084], [4.654, 6.891, 14.923], [9.052, 3.369, 19.944], [1.978, 3.135, 22.104], [8.978, 1.695, 23.625], [7.226, 7.266, 21.801], [7.229, 2.021, 21.809], [9.014, 5.927, 19.132], [2.18, 8.241, 16.173], [0.117, 4.716, 19.465], [5.48, 1.696, 23.626], [1.978, 9.758, 23.552], [5.002, 4.436, 16.215], [7.569, 8.699, 17.794], [3.722, 9.791, 21.599], [2.126, 8.064, 11.249], [9.809, 1.161, 13.872], [5.288, 5.675, 19.062], [6.623, 8.862, 14.276], [4.693, 9.946, 15.445], [7.642, 1.028, 18.936], [3.295, 3.078, 12.255], [2.992, 9.788, 16.124], [7.71, 3.364, 11.211], [5.701, 0.926, 15.15], [0.367, 5.787, 16.97], [7.263, 1.506, 14.538], [0.698, 4.1, 15.912], [3.898, 8.042, 17.992], [2.256, 2.874, 16.223], [4.939, 8.556, 14.313], [0.034, 0.866, 18.513], [7.876, 6.928, 12.912], [3.029, 6.713, 10.574], [4.061, 2.978, 16.237], [4.392, 6.059, 13.321]]}, "structure_after_r2SCAN": {"cell_angstrom": [10.5, 10.5, 29.0], "elements": "Si O O O O Si O Si O O O O O O O O Si O O O O Si Si O Si Si Si Si O O O O O O O O O Si O O O Si Si O O O Si O Si Si Si Si O O Si O O O O O O O Si Si O O Si Si O Si O O O O O O O Hf O O O O O O Hf Hf Hf Hf Hf Hf Hf O O Hf Hf Hf Hf Hf Hf Hf Hf Hf Hf O O O O O Hf O O O Hf O O Hf O O O O O O O O O O O O O Hf O O Hf O O O O O Hf O O O O O O O O O O O O Al Sn Al O O Sn O O Al O O Al Al Al", "tags": "000001100110010111111111100010001000000110111110011101001001010011111110221112121112121112222121111112212212211121221112221222122211222211122112111111111111111111111", "positions_angstrom": [[9.438, 1.567, 7.51], [3.667, 6.087, 7.67], [10.252, 8.343, 5.89], [7.912, 2.169, 7.663], [0.241, 3.894, 8.791], [0.72, 8.054, 11.852], [8.9, 9.321, 13.217], [0.986, 3.529, 7.418], [6.335, 0.138, 7.424], [5.478, 7.302, 12.329], [3.898, 1.392, 10.344], [3.45, 8.221, 9.193], [4.907, 9.695, 5.533], [1.352, 2.086, 10.772], [9.073, 8.654, 8.389], [2.693, 0.674, 12.514], [1.219, 5.443, 12.576], [5.933, 10.43, 11.481], [0.307, 4.925, 11.29], [5.129, 4.687, 13.255], [0.843, 9.46, 12.834], [6.894, 6.786, 11.616], [9.925, 10.42, 12.786], [1.706, 6.018, 9.5], [0.29, 5.308, 9.649], [6.342, 1.71, 7.78], [2.511, 9.424, 8.603], [1.383, 8.343, 6.093], [0.544, 6.887, 12.946], [2.467, 2.821, 7.54], [5.47, 8.047, 7.473], [5.261, 2.635, 6.964], [9.532, 3.114, 15.505], [9.355, 0.16, 6.729], [1.267, 4.969, 6.744], [10.402, 2.577, 6.654], [9.43, 6.233, 9.13], [3.481, 10.419, 5.944], [10.253, 1.352, 8.904], [1.655, 10.246, 9.692], [4.706, 6.415, 9.88], [2.72, 5.62, 6.423], [4.71, 3.229, 12.893], [6.904, 5.24, 11.163], [6.184, 1.853, 9.401], [2.075, -0.16, 14.915], [2.791, 1.832, 11.419], [7.583, 8.795, 6.144], [6.082, 9.27, 6.609], [5.478, 1.21, 10.75], [2.414, 9.9, 13.418], [8.952, 7.686, 9.679], [2.229, 6.995, 5.659], [9.949, 0.366, 11.244], [9.071, 9.065, 6.8], [2.196, 9.582, 5.374], [2.83, 5.839, 12.193], [1.453, 8.596, 7.699], [3.56, 4.339, 5.756], [7.464, 7.653, 10.328], [3.37, 10.364, 7.585], [9.993, 8.177, 10.833], [4.518, 7.212, 8.482], [3.714, 2.834, 6.443], [9.056, 7.475, 15.218], [1.189, 4.516, 13.877], [8.198, 8.047, 13.973], [8.874, 1.72, 14.856], [8.761, 0.855, 16.202], [0.547, 0.839, 10.148], [5.774, 2.581, 11.791], [3.457, 1.497, 5.514], [0.346, 9.749, 21.359], [3.85, 1.976, 21.568], [0.425, 3.29, 17.709], [5.425, 0.402, 19.199], [3.96, 2.926, 17.995], [7.349, 0.503, 22.948], [5.67, 3.433, 19.776], [7.345, 9.749, 21.361], [7.289, 6.024, 17.196], [1.951, 5.778, 19.437], [2.055, 3.254, 19.716], [5.597, 6.91, 23.379], [7.339, 4.899, 19.044], [3.848, 0.502, 22.947], [9.134, 2.105, 17.705], [7.214, 9.609, 19.23], [1.948, 7.023, 17.844], [2.097, 8.34, 21.844], [9.098, 3.094, 21.864], [9.096, 4.468, 23.333], [2.098, 1.653, 23.383], [8.897, 7.298, 17.178], [5.597, 8.34, 21.844], [0.428, 9.641, 19.249], [2.053, 1.854, 18.21], [5.979, 2.063, 18.329], [5.274, 6.161, 16.654], [3.802, 4.609, 19.196], [3.843, 9.702, 19.218], [7.346, 5.76, 22.958], [3.846, 5.76, 22.958], [2.2, 0.459, 19.653], [9.096, 6.909, 23.379], [5.596, 9.714, 23.311], [4.643, 2.298, 14.229], [2.095, 4.468, 23.332], [5.598, 3.092, 21.864], [5.537, 8.504, 19.745], [5.508, 1.715, 16.428], [3.28, 0.312, 17.458], [0.347, 5.759, 22.957], [3.382, 5.63, 17.404], [3.845, 4.5, 21.378], [0.348, 0.503, 22.947], [0.245, 8.225, 17.769], [7.476, 3.385, 17.754], [9.103, 8.877, 19.777], [0.346, 4.501, 21.377], [5.597, 4.468, 23.332], [7.348, 4.502, 21.378], [2.126, 8.416, 19.554], [0.347, 1.978, 21.568], [9.1, 9.712, 23.312], [2.096, 6.909, 23.377], [3.477, 8.729, 13.317], [3.847, 7.224, 21.562], [0.346, 7.223, 21.56], [9.097, 8.339, 21.844], [4.691, 6.968, 14.792], [9.191, 3.318, 19.708], [2.099, 3.092, 21.864], [9.098, 1.652, 23.386], [7.347, 7.223, 21.561], [7.349, 1.978, 21.569], [9.182, 5.894, 18.937], [3.015, 8.344, 16.534], [0.23, 4.632, 19.292], [5.6, 1.652, 23.386], [2.098, 9.715, 23.312], [5.165, 4.412, 16.001], [7.632, 8.713, 17.542], [3.842, 9.748, 21.359], [2.114, 8.074, 11.169], [9.974, 1.192, 13.752], [5.462, 5.73, 18.852], [6.817, 8.652, 14.455], [4.89, 10.12, 14.966], [7.778, 0.99, 18.713], [3.264, 3.171, 12.164], [3.418, 10.011, 15.94], [7.718, 3.467, 11.197], [5.881, 1.108, 14.822], [0.613, 5.752, 16.857], [7.404, 1.725, 14.184], [0.826, 4.063, 15.764], [4.08, 8.167, 17.579], [2.389, 2.839, 16.04], [5.162, 8.572, 13.928], [0.178, 0.817, 18.205], [7.999, 6.921, 12.813], [2.995, 6.733, 10.476], [4.206, 2.973, 16.037], [4.354, 6.196, 13.201]]}, "run_times": ["melt and quench of 2 cells with the learned potential PET-MAD, 64 runs (165 atoms): 2,051 to 6,573 s each on 4 vCPUs (AMD EPYC, Intel Xeon).", "r²SCAN relaxation, 127 runs (165 atoms): 98 to 1,062 s each on 16 vCPUs (AMD EPYC, Intel Xeon).", "HSE06 single point, 3 runs (165 atoms): 389 to 684 s each on 16 vCPUs (AMD EPYC)."]}